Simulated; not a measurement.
{"formula": "Nb5W2Mo5", "space_group": "C2/m", "property": "orbital make-up of the electronic states", "method": {"name": "r²SCAN, with Löwdin's projections of the states", "program": "our DFT code", "known_error": "In our tests on 61 crystals, our DFT code and VASP agreed within 0.05 eV on a centre and 1 point on a share nine times in ten, but another choice of orbitals often changes a share by 10 to 60% of itself, and typically moves a centre by 0.1 eV, or by 0.3 for an early metal's d and 0.7 for a metal's p."}, "notes": ["Our DFT code projects the states on free atoms' orbitals, made orthogonal by Löwdin's method, and our own script averages over energy, so counts and shares are approximate.", "A shell's centre is the mean energy of the middle 80% of its filled states, over all its element's atoms, and its marks are the means around their 10% and 90% points. Its count includes its share of the bonds, so a formally empty shell has one too.", "Energies are from the Fermi level, and states are counted down to −17 eV. A shell may have gaps between its marks, so its centre is a mean and needn't be a level. Weight in a distant band can pull a mark far out, and the centre too.", "Densities of states are of both spins, and are converged to about 5%, except beside narrow peaks and in dips. Those at the Fermi level are averaged over about 0.1 eV, so beside a steep edge they take in its tail.", "The rest of the states lies in shells that aren't named, such as most elements' outer s, or in no orbital, as between the atoms. Most metals' empty p shells aren't projected on, so their neighbours' counts and shares take in part of that weight.", "These states are calculated without spin–orbit coupling, which would split W 5d."], "values": {"filled_shells": {"Nb 4d": {"electrons_per_atom": 4.2, "centre_eV": -2.17, "lower_mark_eV": -4.1, "upper_mark_eV": -0.6}, "W 5d": {"electrons_per_atom": 4.9, "centre_eV": -2.31, "lower_mark_eV": -4.0, "upper_mark_eV": -0.7}, "Mo 4d": {"electrons_per_atom": 5.2, "centre_eV": -2.34, "lower_mark_eV": -4.1, "upper_mark_eV": -0.8}}, "states_at_the_fermi_level_per_eV_per_atom": 0.51, "mean_states_per_eV_per_atom_in_ranges_from_the_fermi_level": {"−1.5 to 0 eV": 1.13, "−0.3 to 0 eV": 0.58, "0 to 0.3 eV": 0.47, "0 to 1.5 eV": 0.58}, "shares_at_the_fermi_level_percent": {"Nb 4d": 38, "Mo 4d": 31, "W 5d": 12, "the rest": 19}, "states_at_the_fermi_level_per_eV_per_atom_of_its_element": {"Nb 4d": 0.46, "W 5d": 0.36, "Mo 4d": 0.38}}, "structure": {"cell": {"a": 9.641, "b": 4.531, "c": 9.643, "beta": 109.59}, "sites": [["Nb", "2a", 0, 0, 0], ["Nb", "4i", 0.1636, 0, 0.5018], ["Nb", "4i", 0.2518, 0, 0.249], ["W", "4i", 0.0826, 0, 0.7541], ["Mo", "2d", 0, 0.5, 0.5], ["Mo", "4i", 0.3317, 0, 0.9985], ["Mo", "4i", 0.419, 0, 0.7525]], "relaxed_in": "r²SCAN", "starting_structure": "a calculated one from the Alexandria database"}, "ground_state": {"method": "r²SCAN", "program": "our DFT code", "energy_above_hull_meV_per_atom": 45, "magnetic_order": "none"}, "notes_on_the_results": {"notes": ["Within 1.5 eV of the Fermi level the density of states, per eV and atom and averaged over about 0.1 eV, is highest (1.62) at −0.95 eV. It stays above half of that from −2.73 to −0.43 eV, which reaches beyond those 1.5 eV. Within 1.5 eV of the Fermi level it is lowest (0.44) at +0.30 eV."]}, "run_times": {"this_property": ["Our DFT code, r²SCAN single point with density of states (12 atoms, 9×9×9 k-mesh, 17×17×17 k-mesh for the density of states): 2.0 min on 16 vCPUs (AMD EPYC)."]}}